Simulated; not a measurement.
{"material": "I4/mmm ZrAl₃(001) on Pm-3m LuPd(110)", "family": "joints between two conductors", "design": {"substrate": "LuPd", "film": "ZrAl3", "fit": 1}, "method": "One abrupt interface between two stoichiometric slabs in vacuum, at 0 K, with the film strained to the substrate. Indices are on the axes of each space group's standard setting. Each crystal was relaxed beforehand in r²SCAN+rVV10 in VASP. The learned potential PET-MAD ranked its faces and endings, and with D3 chose the arrangement, and but for magnetic metals and some other magnets set the film's thinning and inner displacements and each slab's far face, which DFT holds as they are. r²SCAN+rVV10 in our DFT code (PAW, 480 eV, dipole correction) relaxed up to 6 Å on each side of the interface, and the same atoms of each slab alone, for up to three pairs of endings. The values are those of the pair with the highest work of separation less the cost of its two cuts, which is the potential's less what the bare slabs gain in DFT.", "check_against_measurements": {"summary": "The works were compared with published values for 30 pairs. The 6 pairs of solid elements, whose values rest on estimated surface energies, were 0.27 J/m² off (root mean square), but the 24 of a metal on a carbide, nitride or boride, mostly measured as liquid drops and then raised by 28% (the median by which the solid metals' calculated surface energies exceed their liquids' measured surface tensions), were 1.3 J/m² too high on average, and their differences hardly beat predicting none (1.15 against 1.26 J/m²). The work functions of 41 faces, nearly all of elements, were 0.31 eV off, and 0.11 eV too low on average. Works between other compounds, and the distance, are unchecked. About a fifth of the library was added after this comparison: most of its magnets, ordered alloys and semimetals, every crystal of over 24 atoms, and those with Pr, Nd or a noble gas.", "properties": {"work of separation": {"bar": "missed, with an error in a change of 1.18 J/m², against a bar of 0.45 and 1.44 for predicting no change", "least_change_taken_as_resolved": "1.45 J/m²"}, "contact potential": {"bar": "missed, with an error in a change of 0.41 eV, against a bar of 0.30 and 0.82 for predicting no change", "least_change_taken_as_resolved": "0.45 eV"}}}, "known_limit": "Where our DFT code holds a lanthanide's 4f shell in the core, it uses pslibrary's PAW files with an added f projector. That projector was set by agreement with VASP, so a repeat in VASP isn't wholly independent.", "warnings": ["The 4f electrons of Lu are held in the core, as for a trivalent atom, by pslibrary's PAW files with an added f projector that was set by agreement with VASP.", "Nothing tests how far the two crystals would react in time, or whether this interface could be grown. Other faces, endings or oxygen contents can give very different values."], "substrate": {"formula": "LuPd", "space_group": "Pm-3m", "lattice_lengths_A": [3.395, 3.395, 3.395], "face": "(110)", "cells_in_the_ending": 1, "outer_planes_before_relaxing": "LuPd, LuPd at 2.4 Å", "on_the_relaxed_bare_face": "each element's outermost atom lies at a depth of 0.0 Å for Lu and 0.3 Å for Pd", "bare_work_function_eV": 3.54}, "film": {"formula": "ZrAl3", "space_group": "I4/mmm", "lattice_lengths_A": [3.994, 3.994, 17.179], "face": "(001)", "cells_in_the_ending": 1, "outer_planes_before_relaxing": "Al₂, ZrAl at 2.2 Å", "on_the_relaxed_bare_face": "each element's outermost atom lies at a depth of 0.0 Å for Al and 2.1 Å for Zr", "note": "The lattice lengths are the unstrained crystal's, and the bare levels the strained film's.", "bare_work_function_eV": 4.24}, "fit": "6 cells of ZrAl₃(001) on 6 of LuPd(110), with [010] along [1-12], in 97.8 Å² and 156 atoms; the film is strained by +4.1% and −1.8% in the plane and −0.4% along its normal", "values": {"work_of_separation_J_per_m2": 2.6, "shortest_distance_across_A": 2.55, "contact_potential_eV": 0.7}, "standard_errors": {}, "definitions": {"work_of_separation_J_per_m2": "The energy to part the interface into two relaxed slabs, with the film still strained.", "shortest_distance_across_A": "The shortest distance between an atom of the substrate and one of the film.", "contact_potential_eV": "The film's work function less the substrate's, on the bare faces that join."}, "search": ["the learned potential PET-MAD, with D3's dispersion, relaxed 32 placings of 2 pairs of endings, and has a work of separation of 2.89 J/m² for this one", "LuPd ends, before relaxing and in one cell of its face, in LuPd, LuPd at 2.4 Å", "ZrAl₃ ends, before relaxing and in one cell of its face, in Al₂, ZrAl at 2.2 Å"], "other_endings": ["in the same DFT with ZrAl₃ ending in ZrAl, Al₂ at 2.2 Å, which ranks 0.30 J/m² behind: contact potential +0.71 eV and work of separation 2.31 J/m², with a bare work function of 4.24 eV for ZrAl₃ and Al–Pd nearest across (its joined cell's furthest atom, of Al, moved 0.46 Å)"], "bonding": "shortest distance across 2.55 Å (Al–Pd, the film's atom first); contacts within 1.17 times their covalent radii and 0.7 Å of both atoms' shortest: Al–Pd 12.3 per nm² at 2.55–2.96 Å, Al–Lu 17.4 per nm² at 2.81–3.32 Å", "structure": {"cell_A": [[6.791, 4.802, 0.0], [-6.791, 9.604, 0.0], [0.0, 0.0, 40.32]], "symbols": "Lu Pd Lu Pd Lu Pd Lu Pd Lu Pd Lu Pd Lu Pd Lu Pd Lu Pd Lu Pd Lu Pd Lu Pd Lu Pd Lu Pd Lu Pd Lu Pd Lu Pd Lu Pd Lu Pd Lu Pd Lu Pd Lu Pd Lu Pd Lu Pd Lu Pd Lu Pd Lu Pd Lu Pd Lu Pd Lu Pd Al Zr Al Al Zr Al Al Al Al Zr Al Al Zr Al Al Al Al Zr Al Al Zr Al Al Al Al Zr Al Al Zr Al Al Al Al Zr Al Al Zr Al Al Al Al Zr Al Al Zr Al Al Al Al Zr Al Al Zr Al Al Al Al Zr Al Al Zr Al Al Al Al Zr Al Al Zr Al Al Al Al Zr Al Al Zr Al Al Al Al Zr Al Al Zr Al Al Al Al Zr Al Al Zr Al Al Al", "substrate_atoms": 60, "positions_from_the_learned_potential_A": [[3.39, 9.59, 6.76], [-1.7, 7.19, 7.02], [-3.4, 7.2, 9.24], [-1.7, 4.79, 9.1], [-3.4, 4.8, 11.59], [-1.7, 7.2, 11.59], [-3.43, 7.18, 13.99], [-1.67, 4.82, 14.06], [-3.39, 4.81, 16.38], [-1.64, 7.11, 16.31], [-3.4, 9.59, 6.76], [-1.7, 11.99, 7.02], [-3.4, 12.0, 9.24], [-1.7, 9.6, 9.1], [-3.4, 9.6, 11.59], [-1.7, 12.0, 11.59], [3.4, 2.41, 14.05], [-1.82, 9.61, 13.95], [-3.63, 9.41, 16.48], [-1.83, 11.94, 16.4], [-0.0, 14.39, 6.76], [1.7, 2.39, 7.02], [-0.0, 2.39, 9.24], [-5.09, 9.6, 9.1], [0.0, 0.0, 11.59], [1.7, 2.4, 11.59], [0.03, 2.42, 13.98], [-5.08, 9.64, 13.97], [0.0, 0.01, 16.3], [1.84, 2.49, 16.41], [-0.0, 4.79, 6.76], [1.7, 7.19, 7.02], [-0.0, 7.2, 9.24], [1.7, 4.79, 9.1], [-0.0, 4.8, 11.59], [1.7, 7.2, 11.59], [0.0, 7.21, 13.88], [1.83, 4.81, 13.94], [0.28, 4.91, 16.23], [1.64, 7.33, 16.32], [-0.0, 9.59, 6.76], [1.7, 11.99, 7.02], [-0.0, 12.0, 9.24], [1.7, 9.6, 9.1], [-0.0, 9.6, 11.59], [-5.09, 7.2, 11.59], [-0.02, 12.0, 13.98], [1.68, 9.6, 14.06], [-0.28, 9.52, 16.23], [1.5, 11.75, 16.43], [3.39, 4.79, 6.76], [5.09, 7.19, 7.02], [3.39, 7.2, 9.24], [5.09, 4.79, 9.1], [3.4, 4.8, 11.59], [5.09, 7.2, 11.59], [3.44, 7.24, 13.99], [5.09, 4.78, 13.97], [3.62, 5.03, 16.48], [-1.49, 2.68, 16.42], [0.56, 2.82, 33.56], [3.39, 2.42, 33.38], [1.7, 1.22, 31.44], [2.27, 4.02, 31.43], [3.4, 2.42, 29.42], [0.57, 2.82, 29.26], [1.7, 1.22, 27.18], [2.27, 4.02, 27.16], [-2.26, 3.22, 25.04], [0.57, 2.82, 24.92], [2.27, 4.0, 22.9], [-5.08, 10.81, 22.89], [0.55, 2.79, 20.9], [3.39, 2.42, 20.72], [2.04, 3.97, 18.68], [1.6, 1.21, 18.67], [-3.96, 9.22, 33.56], [-1.13, 8.82, 33.38], [-2.83, 7.62, 31.44], [-2.26, 10.42, 31.43], [-1.13, 8.82, 29.42], [-3.96, 9.22, 29.26], [-2.83, 7.62, 27.18], [-2.26, 10.42, 27.16], [0.0, 0.02, 25.04], [-3.96, 9.22, 24.92], [-2.27, 10.43, 22.9], [-2.84, 7.65, 22.92], [-3.89, 9.25, 20.82], [-1.09, 8.82, 20.76], [-2.04, 10.47, 18.68], [-2.78, 7.47, 18.64], [-1.7, 6.02, 33.56], [1.13, 5.62, 33.38], [-0.56, 4.42, 31.44], [0.0, 7.22, 31.43], [1.14, 5.62, 29.42], [-1.69, 6.02, 29.26], [-0.56, 4.42, 27.18], [0.01, 7.22, 27.16], [-4.52, 6.42, 25.04], [-1.69, 6.02, 24.92], [0.0, 7.22, 22.94], [-0.57, 4.4, 22.93], [-1.68, 6.05, 20.98], [1.09, 5.61, 20.76], [0.0, 7.22, 18.55], [-0.78, 4.34, 18.81], [3.96, 5.22, 33.56], [-0.0, 0.01, 33.38], [5.1, 3.62, 31.44], [-1.13, 1.62, 31.43], [0.01, 0.02, 29.42], [3.97, 5.22, 29.26], [5.1, 3.62, 27.18], [-1.13, 1.62, 27.16], [1.14, 5.62, 25.04], [3.97, 5.22, 24.92], [5.66, 6.39, 22.91], [5.08, 3.63, 22.9], [3.89, 5.18, 20.81], [-0.0, 0.02, 20.75], [5.6, 6.37, 18.69], [-1.6, 13.22, 18.67], [-0.57, 11.62, 33.56], [-4.53, 6.42, 33.38], [0.57, 10.02, 31.44], [-5.65, 8.02, 31.43], [-4.52, 6.42, 29.42], [-0.56, 11.62, 29.26], [0.57, 10.02, 27.18], [-5.65, 8.02, 27.16], [3.4, 2.42, 25.04], [-0.56, 11.62, 24.92], [-5.66, 8.05, 22.91], [0.57, 10.04, 22.93], [-0.56, 11.64, 20.9], [-4.53, 6.47, 20.89], [-5.6, 8.06, 18.7], [0.77, 10.09, 18.81], [1.69, 8.42, 33.56], [-2.27, 3.22, 33.38], [2.83, 6.82, 31.44], [-3.39, 4.82, 31.43], [-2.26, 3.22, 29.42], [1.7, 8.42, 29.26], [2.83, 6.82, 27.18], [-3.39, 4.82, 27.16], [-1.13, 8.82, 25.04], [1.7, 8.42, 24.92], [-3.39, 4.82, 22.95], [2.84, 6.78, 22.92], [1.68, 8.38, 20.98], [4.53, 7.97, 20.89], [-3.4, 4.82, 19.16], [2.78, 6.96, 18.64]], "relaxed_positions_A": [[3.39, 9.59, 6.76], [-1.7, 7.19, 7.02], [-3.4, 7.2, 9.24], [-1.7, 4.79, 9.1], [-3.4, 4.8, 11.59], [-1.7, 7.2, 11.59], [-3.43, 7.19, 14.0], [-1.7, 4.82, 14.05], [-3.39, 4.8, 16.37], [-1.63, 7.11, 16.36], [-3.4, 9.59, 6.76], [-1.7, 11.99, 7.02], [-3.4, 12.0, 9.24], [-1.7, 9.6, 9.1], [-3.4, 9.6, 11.59], [-1.7, 12.0, 11.59], [3.4, 2.4, 14.12], [-1.83, 9.63, 13.91], [-3.62, 9.42, 16.45], [-1.85, 11.92, 16.46], [-0.0, 14.39, 6.76], [1.7, 2.39, 7.02], [-0.0, 2.39, 9.24], [-5.09, 9.6, 9.1], [0.0, 0.0, 11.59], [1.7, 2.4, 11.59], [0.0, 2.42, 14.0], [-5.1, 9.66, 13.94], [0.0, 0.01, 16.26], [1.85, 2.51, 16.46], [-0.0, 4.79, 6.76], [1.7, 7.19, 7.02], [-0.0, 7.2, 9.24], [1.7, 4.79, 9.1], [0.0, 4.8, 11.59], [1.7, 7.2, 11.59], [0.0, 7.21, 13.88], [1.83, 4.79, 13.91], [0.27, 4.89, 16.2], [1.62, 7.3, 16.35], [-0.0, 9.59, 6.76], [1.7, 11.99, 7.02], [-0.0, 12.0, 9.24], [1.7, 9.6, 9.1], [0.0, 9.6, 11.59], [-5.09, 7.2, 11.59], [0.0, 12.0, 14.0], [1.7, 9.6, 14.06], [-0.27, 9.53, 16.21], [1.55, 11.69, 16.47], [3.39, 4.79, 6.76], [5.09, 7.19, 7.02], [3.39, 7.2, 9.24], [5.09, 4.79, 9.1], [3.4, 4.8, 11.59], [5.09, 7.2, 11.59], [3.43, 7.23, 14.0], [5.1, 4.75, 13.94], [3.62, 5.0, 16.45], [-1.54, 2.73, 16.46], [0.56, 2.82, 33.62], [3.39, 2.41, 33.44], [1.7, 1.21, 31.5], [2.26, 4.02, 31.49], [3.4, 2.41, 29.48], [0.57, 2.81, 29.32], [1.7, 1.21, 27.24], [2.26, 4.02, 27.22], [-2.26, 3.21, 25.1], [0.57, 2.81, 24.98], [2.27, 4.0, 22.94], [-5.08, 10.81, 22.94], [0.55, 2.79, 20.91], [3.39, 2.41, 20.76], [2.04, 3.98, 18.71], [1.62, 1.21, 18.69], [-3.97, 9.22, 33.62], [-1.14, 8.82, 33.44], [-2.83, 7.62, 31.5], [-2.26, 10.42, 31.49], [-1.13, 8.82, 29.48], [-3.96, 9.22, 29.32], [-2.83, 7.62, 27.24], [-2.26, 10.42, 27.22], [-0.0, 0.01, 25.1], [-3.96, 9.22, 24.98], [-2.27, 10.43, 22.94], [-2.83, 7.65, 22.96], [-3.9, 9.24, 20.84], [-1.09, 8.82, 20.78], [-2.04, 10.45, 18.71], [-2.78, 7.5, 18.66], [-1.71, 6.02, 33.62], [1.13, 5.61, 33.44], [-0.57, 4.42, 31.5], [-0.0, 7.22, 31.49], [1.13, 5.61, 29.48], [-1.7, 6.02, 29.32], [-0.57, 4.41, 27.24], [0.0, 7.22, 27.22], [-4.53, 6.42, 25.1], [-1.7, 6.01, 24.98], [-0.0, 7.22, 22.98], [-0.56, 4.4, 22.97], [-1.69, 6.05, 20.99], [1.09, 5.61, 20.78], [-0.0, 7.21, 18.57], [-0.79, 4.33, 18.83], [3.95, 5.22, 33.62], [-0.01, 0.01, 33.44], [5.09, 3.62, 31.5], [-1.13, 1.62, 31.49], [0.0, 0.01, 29.48], [3.96, 5.22, 29.32], [5.09, 3.61, 27.24], [-1.13, 1.62, 27.22], [1.13, 5.61, 25.1], [3.96, 5.21, 24.98], [5.66, 6.38, 22.95], [5.08, 3.62, 22.94], [3.9, 5.19, 20.84], [-0.0, 0.01, 20.75], [5.59, 6.35, 18.69], [-1.62, 13.22, 18.7], [-0.57, 11.62, 33.62], [-4.53, 6.41, 33.44], [0.56, 10.02, 31.5], [-5.66, 8.02, 31.49], [-4.53, 6.41, 29.48], [-0.57, 11.62, 29.32], [0.56, 10.02, 27.24], [-5.66, 8.02, 27.22], [3.39, 2.41, 25.1], [-0.57, 11.62, 24.98], [-5.67, 8.05, 22.95], [0.56, 10.03, 22.97], [-0.55, 11.64, 20.91], [-4.53, 6.45, 20.95], [-5.59, 8.07, 18.7], [0.79, 10.1, 18.83], [1.69, 8.42, 33.62], [-2.27, 3.21, 33.44], [2.83, 6.82, 31.5], [-3.4, 4.82, 31.49], [-2.26, 3.21, 29.48], [1.7, 8.42, 29.32], [2.83, 6.82, 27.24], [-3.39, 4.82, 27.22], [-1.13, 8.82, 25.1], [1.7, 8.42, 24.98], [-3.4, 4.81, 23.0], [2.83, 6.78, 22.96], [1.69, 8.38, 20.99], [4.53, 7.98, 20.95], [-3.4, 4.81, 19.17], [2.78, 6.93, 18.66]], "largest_force_eV_per_A": 0.02}, "run_times": ["structure search with the learned potential PET-MAD and D3 (156 atoms): 213 s on 16 vCPUs (AMD EPYC).", "r²SCAN+rVV10 relaxation of a slab in our DFT code, 3 runs (60 to 156 atoms): 285 to 2,704 s each on 16 vCPUs (Intel Xeon).", "r²SCAN+rVV10 single point of a slab in our DFT code, 3 runs (60 to 156 atoms): 444 to 2,365 s each on 16 vCPUs (Intel Xeon).", "r²SCAN+rVV10 relaxation of a slab in our DFT code, 2 runs (96 atoms): 96 to 155 s each on 16 vCPUs (Intel Xeon).", "r²SCAN+rVV10 single point of a slab in our DFT code, 2 runs (96 atoms): 105 to 169 s each on 16 vCPUs (Intel Xeon)."]}